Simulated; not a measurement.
{"formula": "CdGaSbS", "space_group": "R3m", "property": "Seebeck coefficient against doping and temperature", "of": {"carriers": "holes"}, "method": {"name": "Boltzmann equation at a constant relaxation time, on HSE06's bands with spin–orbit coupling, as our own script fitted them to its levels and r²SCAN's", "program": "The DFT code and BoltzTraP2 26.3.1", "known_error": "In our tests on 16 doped crystals with gaps under 1 eV in r²SCAN, it missed 66 measured coefficients by 20 μV/K in the median, and nine in ten by under 70."}, "notes": ["BoltzTraP2 interpolated the bands from 172 k-points that symmetry leaves distinct, and misses further points near the edges by about 1 meV.", "Each mass is that of one parabolic band with as many holes and the same conductivity or Seebeck coefficient. Those are of the holes alone, and count the undoped crystal's own among them.", "While one sign of carrier conducts, the coefficient depends on how the relaxation time changes with energy, and not on its length. The second set of values has scattering in proportion to the density of states, which in doped crystals missed measurements by more, nearly always falling short, and sometimes had the wrong sign.", "Doping only moves the Fermi level in the static crystal's bands, which is crude at 10²¹ per cm³. Phonon drag and polarons are left out, and whether the crystal can be so doped or so heated isn't calculated.", "The remaining notes are on the crystal's structure and ground state.", "Without spin–orbit coupling, a narrow gap in r²SCAN+rVV10 of a compound of Sb, Te, Hg or Tl can be too wide as well as too narrow.", "With spin–orbit coupling a gap in r²SCAN+rVV10 is usually too narrow, so it needn't be nearer the real one than the gap without."], "caution": "Some of these results are doubtful; see the notes after them.", "structure": {"cell": {"a": 4.239, "c": 20.65}, "sites": [["Cd", "3a", 0, 0, 0], ["Ga", "3a", 0, 0, 0.489], ["Sb", "3a", 0, 0, 0.8655], ["S", "3a", 0, 0, 0.3762]], "relaxed_in": "r²SCAN+rVV10", "starting_structure": "a calculated one, made by putting other elements into a structure from the Materials Project or the Crystallography Open Database and relaxing it with the learned potential PET-OMat"}, "values": {"net_doping_per_cm3": [1e+18, 1e+19, 1e+20, 1e+21], "seebeck_coefficient_microvolt_per_K": {"300 K": [333, 157, 56, null], "600 K": [443, 254, 106, null], "900 K": [441, 318, 151, null]}, "seebeck_coefficient_with_scattering_by_density_of_states_microvolt_per_K": {"300 K": [263, 93, 11, null], "600 K": [361, 173, 38, null], "900 K": [226, 230, 72, null]}, "seebeck_coefficient_by_axis_microvolt_per_K": {"a": {"300 K": [333, 157, 57, null], "600 K": [444, 254, 106, null], "900 K": [469, 319, 151, null]}, "c": {"300 K": [334, 156, 40, null], "600 K": [429, 242, 93, null], "900 K": [-135, 293, 144, null]}}, "conductivity_over_relaxation_time_1e18_per_ohm_m_s": {"300 K": [0.15, 1.4, 8.9, null], "600 K": [0.12, 1.1, 8.0, null], "900 K": [0.1, 0.89, 7.2, null]}, "conductivity_over_relaxation_time_by_axis_1e18_per_ohm_m_s": {"a": {"300 K": [0.22, 2.0, 13, null], "600 K": [0.17, 1.6, 12, null], "900 K": [0.14, 1.3, 11, null]}, "c": {"300 K": [0.011, 0.1, 0.56, null], "600 K": [0.0083, 0.078, 0.51, null], "900 K": [0.014, 0.061, 0.45, null]}}, "undoped_seebeck_coefficient_microvolt_per_K": {"600 K": -93, "900 K": -89}, "undoped_seebeck_coefficient_with_scattering_by_density_of_states_microvolt_per_K": {"600 K": -431, "900 K": -322}, "undoped_seebeck_coefficient_by_axis_microvolt_per_K": {"a": {"600 K": 112, "900 K": 68}, "c": {"600 K": -674, "900 K": -501}}, "undoped_conductivity_over_relaxation_time_1e18_per_ohm_m_s": {"600 K": 0.0029, "900 K": 0.048}, "undoped_conductivity_over_relaxation_time_by_axis_1e18_per_ohm_m_s": {"a": {"600 K": 0.0032, "900 K": 0.053}, "c": {"600 K": 0.0023, "900 K": 0.04}}, "undoped_carriers_of_each_sign_per_cm3": {"600 K": 1e+16, "900 K": 2e+17}, "fermi_level_below_the_valence_band_top_eV": {"300 K": [-0.03, 0.04, 0.19, null], "600 K": [-0.14, -0.01, 0.17, null], "900 K": [-0.27, -0.09, 0.13, null]}, "conductivity_mass_in_electron_masses": {"300 K": [0.18, 0.2, 0.32, null], "600 K": [0.24, 0.26, 0.35, null], "900 K": [0.31, 0.32, 0.39, null]}, "seebeck_mass_in_electron_masses": {"300 K": [0.28, 0.3, 0.41, null], "600 K": [0.34, 0.35, 0.41, null], "900 K": [0.39, 0.39, 0.44, null]}, "highest_power_factor_over_relaxation_time_1e10_W_per_m_K2_s": {"300 K": 3.5, "600 K": 9.5, "900 K": 19}, "doping_at_that_power_factor_per_cm3": {"300 K": 2e+19, "600 K": 5e+19, "900 K": 8e+20}, "seebeck_coefficient_at_that_power_factor_microvolt_per_K": {"300 K": 129, "600 K": 141, "900 K": 72}, "with_a_coefficient_of_at_least_100_microvolt_per_K": {"highest_power_factor_over_relaxation_time_1e10_W_per_m_K2_s": {"900 K": 16}, "doping_at_that_power_factor_per_cm3": {"900 K": 1e+20}, "seebeck_coefficient_at_that_power_factor_microvolt_per_K": {"900 K": 142}}, "gap_of_these_bands_eV": 0.68}, "ground_state": {"method": "r²SCAN+rVV10", "program": "dft", "energy_above_hull_meV_per_atom": 14, "magnetic_order": "none"}, "notes_on_the_results": {"notes": ["The bands are r²SCAN's, corrected by a fit to HSE06's own levels at 58 k-points. Near the edges the fit misses a point that is left out of it by about 1 meV, on average.", "The bands have a gap of 0.68 eV, against a gap of 0.36 eV in r²SCAN with spin–orbit coupling.", "Within 0.3 eV of their top, the valence bands have maxima at Γ (one valley).", "The undoped crystal's own electrons and holes change the coefficient by 10 μV/K or more up to 10¹⁸ per cm³ at 900 K, and the second set's often at heavier doping and lower temperature too. Those values hang on the gap, and on giving electrons and holes the same relaxation time.", "The undoped values hang on the gap, and the coefficient above all on the assumption that electrons and holes have the same relaxation time. At 600 K they hold only for a perfect crystal, since a real one's defects can outnumber so few carriers. At 300 K the gap is too wide for the sums to give them.", "A null Seebeck coefficient at one doping is where the Fermi level would lie over 0.5 eV beyond the gap, which wasn't calculated.", "The values without an axis are for grains of all orientations side by side. It can conduct under 5% as well along c as it does at best, so the coefficient there is of little use, and a few carriers of the other sign can set it.", "The highest power factor is sought among the dopings of 10¹⁷ to 10²¹ per cm³ that give the coefficient the carriers' own sign, and leave the Fermi level within 0.5 eV of the gap. At 900 K it is still rising at one of those limits. At 900 K its coefficient is under 100 μV/K in size, so the carriers' own conduction of heat would leave a poor thermoelectric."]}, "run_times": {"this_property": ["r²SCAN single point, 2 runs (4 atoms): 6 s (108 k-points) and 8 s (392 k-points) on 4 vCPUs (AMD EPYC).", "r²SCAN single point with band energies, 3 runs (4 atoms, 242 k-points): from 6 s (bands at 12 k-points) to 13 s (bands at 150 k-points) on 4 vCPUs (AMD EPYC), summing to 27 s.", "r²SCAN+SOC single point with band energies, 6 runs (4 atoms, 196 k-points): from 13 s (bands at 6 k-points) to 32 s (bands at 48 k-points) on 4 vCPUs (AMD EPYC), summing to 2.3 min.", "Gaussian-process model of a hybrid's correction to the bands, 3 runs: 1 s each on 4 vCPUs (Intel Xeon), summing to 3 s.", "HSE06+SOC single point with band energies, 2 runs (4 atoms, 64 k-points, light settings): 70 s (bands at 28 k-points) and 1.9 min (bands at 20 k-points) on 16 vCPUs (AMD EPYC).", "BoltzTraP2, band interpolation and Boltzmann transport (4 atoms, 8 bands, 172 irreducible k-points): 15 s on 4 vCPUs (Intel Xeon).", "BoltzTraP2, band interpolation and search for valleys (4 atoms, 8 bands, 172 irreducible k-points): 14 s on 4 vCPUs (Intel Xeon).", "Together these used 64 vCPU-minutes."]}}